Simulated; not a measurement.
{"formula": "Hf2CoSb", "space_group": "P2_1/m", "property": "Bader charges", "method": {"name": "r²SCAN, with Bader's analysis of the density", "program": "our DFT code", "known_error": "In our tests on over 100 crystals, our DFT code's and VASP's mean charges of an element differed by 0.01 e in the median, and by about 0.3 e at most, in perchlorates, where our DFT code's match a calculation with all the electrons."}, "notes": ["A Bader charge is not an oxidation state: in a salt it's usually smaller, and in an alloy it also counts how the atoms share the space.", "Our own script averages the atoms' charges, and gives any maximum of the density on a bond between two like atoms of a non-metal or metalloid to those atoms.", "Electrons between the atoms, as in an electride, count as an atom's unless the density has a maximum there.", "The values leave out spin–orbit coupling.", "The remaining notes are on the crystal's structure and ground state.", "r²SCAN puts the magnetic metals Cr, Fe and Co too low in energy beside many of their compounds, so one that has been made can seem unstable, most of all where that element is among its competing phases."], "caution": "The crystal's structure or ground state is in some doubt; see the notes after the results.", "structure": {"cell": {"a": 5.605, "b": 3.745, "c": 7.705, "beta": 107.06}, "sites": [["Hf", "2e", 0.1639, 0.25, 0.4023], ["Hf", "2e", 0.7621, 0.25, 0.9484], ["Co", "2e", 0.1133, 0.25, 0.7908], ["Sb", "2e", 0.6125, 0.25, 0.2896]], "relaxed_in": "r²SCAN", "starting_structure": "a calculated one from the Alexandria database"}, "values": {"mean_charges_e": {"Hf": 1.45, "Co": -1.59, "Sb": -1.32}, "mean_basin_volumes_Å3": {"Hf": 15.3, "Co": 19.1, "Sb": 27.7}}, "ground_state": {"method": "r²SCAN", "program": "our DFT code", "energy_above_hull_meV_per_atom": 102, "magnetic_order": "antiferromagnetic"}, "notes_on_the_results": {"notes": ["The remaining notes are on the crystal's structure and ground state.", "Only some starts reach its moments, and DFT often gives such a metal moments that the real one lacks, so this one's may not be real."]}, "run_times": {"this_property": ["Our DFT code, r²SCAN single point with Bader charges (16 atoms, 300 k-points, spin-polarised): 4.3 min on 16 vCPUs (Intel Xeon)."]}}